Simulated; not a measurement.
{"formula": "Li2MoCl6", "space_group": "R-3", "property": "effective masses", "method": {"name": "r²SCAN+U+rVV10 without spin–orbit coupling or phonons, as the bare bands' conductivity masses, averaged over each edge's carriers at 300 K", "program": "The DFT code and BoltzTraP2 26.3.1", "known_error": "We have no test on magnets, whose masses depend strongly on the functional and the U."}, "notes": ["A carrier's mass is the harmonic mean over directions.", "The distance to the next band is the least at one k-point, among the states within 0.1 eV of the edge.", "A density-of-states mass is that of one band with both spins which would hold as many carriers.", "The moments are held in their order, which a real crystal may have lost at 300 K. Another order, even of nearly the same energy, can halve or double a heavy mass.", "These masses can depend strongly on the U, and with the same U two codes differed by a quarter in one of our tests. Real carriers in such a crystal may hop as small polarons, which are left out.", "Coordinates of k are in the reciprocal axes of the conventional cell.", "The remaining notes are on the crystal's structure and ground state.", "r²SCAN+U+rVV10 can choose the wrong magnetic order, or give one to a crystal that really has none."], "caution": "The crystal's structure or ground state is in some doubt; see the notes after the results.", "values": {"electron_mass_mₑ": 2.2, "electron_masses_by_direction_mₑ": {"in the ab plane": 2.2, "along c": 2.0}, "electron_density_of_states_mass_mₑ": 1.2, "effective_density_of_conduction_states_at_300_K_per_cm3": 3.3e+19, "conduction_bottom_at": "Γ", "distance_to_the_next_conduction_band_of_its_spin_eV": 2.8, "distance_to_the_conduction_bottom_of_the_other_spin_eV": 1.3, "hole_mass_mₑ": 2.8, "hole_masses_by_direction_mₑ": {"in the ab plane": 2.2, "along c": 5.5}, "hole_density_of_states_mass_mₑ": 4.9, "effective_density_of_valence_states_at_300_K_per_cm3": 2.7e+20, "valence_top_at": "near k = (0.5, 0.02, 0.01)", "distance_to_the_next_valence_band_of_its_spin_eV": 0.25, "distance_to_the_valence_top_of_the_other_spin_eV": 0.69}, "structure": {"cell": {"a": 6.225, "c": 17.212}, "sites": [["Li", "6c", 0, 0, 0.3326], ["Mo", "3a", 0, 0, 0], ["Cl", "18f", -0.002, 0.3162, 0.9206]], "relaxed_in": "r²SCAN+U+rVV10 (U = 2.7 eV on Mo)", "starting_structure": "a calculated one, made by putting other elements into a structure from the Materials Project or the Crystallography Open Database and relaxing it with the learned potential PET-OMat"}, "ground_state": {"method": "r²SCAN+U+rVV10", "program": "dft", "energy_above_hull_meV_per_atom": 0, "magnetic_order": "ferromagnetic"}, "notes_on_the_results": {"notes": ["The remaining notes are on the crystal's structure and ground state.", "The gap in r²SCAN+U+rVV10 may be too narrow, but a U on Mo or W can also open a gap in a crystal that is really a metal."]}, "run_times": {"this_property": ["r²SCAN+U+rVV10 single point with band energies, 6 runs (9 atoms, 256 k-points, spin-polarised): from 7 s (bands at 1 k-point) to 26 s (bands at 320 k-points) on 16 vCPUs, summing to 89 s.", "BoltzTraP2, band interpolation and Boltzmann transport (9 atoms, 3 bands, 463 irreducible k-points): 5 s on 4 vCPUs (AMD EPYC).", "Together these used 24 vCPU-minutes."]}}